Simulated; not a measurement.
{"formula": "MnCN2", "space_group": "R-3m", "property": "relaxed structure and formation energy", "method": {"name": "r²SCAN", "program": "dft", "known_error": "On compounds other than oxides and halides in our tests, it missed measured formation enthalpies by 0.06 eV per atom and volumes by 1.6% on average. Its competing phases and elements may have used any of our builds. Put on one zero, their energies agreed within 0.13 meV per atom in nine of ten, but about one magnetic run in fifty ended in another state."}, "notes": ["A learned potential took the relaxation's first steps, and DFT finished it. No distortion of lower symmetry was looked for, except any that an order of spins or orbitals brings, so the crystal may be unstable against one.", "The hull is built from a list of measured and predicted phases of these elements, in the same method. Most of those were relaxed by a learned potential and then loosely by DFT, which in a few left the potential's cell as it was.", "In our tests the cohesive energies of 22 transition metals missed by 0.4 eV per atom on average, and a compound carries its elements' errors in proportion.", "A real form can lie above another if it is made at high pressure or temperature. DFT can also misrank two forms, as r²SCAN puts rutile above anatase, and hcp Co above bcc.", "The relaxed crystal is itself among the listed phases, one from the Materials Project.", "Its gap is called direct or indirect in the zone of the magnetic cell, which is twice as large as the crystal's primitive cell and folds its bands.", "r²SCAN can choose the wrong magnetic order, or give one to a crystal that really has none."], "caution": "Some of these results are doubtful; see the notes after them.", "structure": {"cell": {"a": 3.325, "c": 14.279}, "sites": [["Mn", "3a", 0, 0, 0], ["C", "3b", 0, 0, 0.5], ["N", "6c", 0, 0, 0.4139]], "relaxed_in": "r²SCAN", "before_relaxation": {"source": "a measured one from the Crystallography Open Database", "space_group": "R-3m", "cell": {"a": 3.358, "c": 14.347}, "sites": [["Mn", "3a", 0, 0, 0], ["C", "3b", 0, 0, 0.5], ["N", "6c", 0, 0, 0.4145]]}}, "values": {"formation_energy_eV_per_atom": -0.304, "energy_above_hull_meV_per_atom": 6, "cohesive_energy_eV_per_atom": 5.41, "band_gap_eV": 1.92, "gap_is_direct": false, "least_direct_gap_eV": 2.38, "density_g_per_cm3": 3.46, "volume_Å3_per_atom": 11.39, "magnetic_order": "antiferromagnetic", "kind_of_order_is_decided_in_this_method": true, "net_moment_μB_per_formula_unit": 0.0, "dimensions_of_bonding": 3, "is_polar": false, "nearest_neighbours_Å": {"C–N": 1.23, "Mn–N": 2.24}, "neighbours": {"Mn": "6 N at 2.24 Å [MnN₆ octahedron, angles 84 to 96°]", "C": "2 N at 1.23 Å (180° apart)", "N": "1 C at 1.23 Å and 3 Mn at 2.24 Å"}, "shortest_distances_of_other_pairs_Å": {"Mn–Mn": 3.32}, "lowest_mixture_of_other_formulas": [{"formula": "MnN", "space_group": "Fm-3m", "share_of_atoms": 0.5, "formation_energy_eV_per_atom": -0.587, "structure_is_from": "the Materials Project"}, {"formula": "N2", "space_group": "Pa-3", "share_of_atoms": 0.25, "formation_energy_eV_per_atom": -0.016, "structure_is_from": "the Materials Project"}, {"formula": "C", "share_of_atoms": 0.25}], "energy_above_that_mixture_meV_per_atom": -6}, "measured": ["Measured at an unlisted temperature: a = 3.358 Å and c = 14.347 Å (Inorganic Chemistry, 2005; COD 1100721). The relaxed volume is 2.4% smaller. In the measured cell, the relaxed fractional coordinates put every atom within 0.01 Å of its measured place.", "Measured: band gap 3.4 eV (powder, 295 K, N K-edge X-ray emission and absorption)."], "notes_on_the_results": {"notes": ["Through its 6 N, Mn shares edges with 6 Mn. That count leaves out C.", "The formation energy is relative to antiferromagnetic δ-Mn (lower in r²SCAN than its usual form), graphite and N₂ molecules.", "The crystal lies 6 meV per atom above another structure of this formula, one from our own calculations in space group P6_3/mmc. That structure has a formation energy of −0.310 eV per atom and 11.3 Å³ per atom, and is listed with 8 atoms in its primitive cell. On its own mesh of k-points, that structure's gap is 1.9 eV in r²SCAN (a full calculation may find another magnetic order, and a gap that differs by about 1 eV).", "Without a U, the gap in r²SCAN of a compound with moments on an open d shell can be several times too narrow."]}, "run_times": {"relaxation_and_ground_state": ["r²SCAN single point, 11 runs (spin-polarised): from 3 s (4 atoms, 256 k-points, light settings) to 15 s (16 atoms, 64 k-points, light settings) on 4 vCPUs, summing to 71 s.", "r²SCAN relaxation, 2 runs (spin-polarised, 6 steps): 6 s (8 atoms, 98 k-points) and 8 s (4 atoms, 196 k-points) on 4 vCPUs (Intel Xeon).", "r²SCAN single point with band energies, 3 runs (8 atoms, 432 k-points, spin-polarised): from 4 s (bands at 11 k-points) to 8 s (bands at 89 k-points) on 4 vCPUs (AMD EPYC 9R45), summing to 18 s.", "Together these used 6.9 vCPU-minutes."]}}